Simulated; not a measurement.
{"film": "amorphous In–Ga–Zn oxide (In:Ga:Zn = 1:4:1)", "defect": "one H in an oxygen vacancy", "method": "Plane-wave PAW DFT in VASP 6.6.1, with the potentials In_d, Ga_d_GW, Zn, O and H, at 450 eV, in a periodic amorphous cell of about 72 metal atoms, made self-consistent at the one k-point (¼, ¼, ¼). Each run begins with a rough one in PBEsol, which in a charged cell gives a BRMIX warning, as it starts from neutral atoms. Every run is a single point at a structure that r²SCAN relaxed in our DFT code, in a cell that a learned potential had quenched. A defect's structure is a minimum from a search about one site. It needn't be the lowest there, nor its charge the stable one. The cell has one defect for about 100 O, and a uniform background cancels any charge. Its O are matched to the perfect film's by the least movement, which also names any vacant site, and a distance from the defect is from the nearest of that site and its H. r²SCAN and LAK are meta-GGAs, and HSE06 is a screened hybrid. A shift is a core electron's binding energy, as XPS sees it, less its element's mean in the perfect cell. An initial-state shift has no hole, and is that of the depth of r²SCAN's 1s level, for the metals too. A shift with the hole comes from the cost in total energy of taking an electron from one atom's O 1s, In 3d, Ga 2p or Zn 2p shell and out of the cell, while the valence electrons relax, without spin, and the atoms and the other core electrons are held. That cost less the 1s level's depth is set against its mean over eight O, or two atoms of that metal, drawn at random from the perfect cell, and the difference is added to the initial-state shift. A defect's cell is aligned with the perfect one on the levels of the half of the atoms that lie furthest from the defect. The atoms described are any hydroxyl's O, the nearest metal to any H on metal and, where electrons are trapped, the nearby metal or pair of metals whose spheres gain most s electrons in r²SCAN. Beside an H, those must also match the metals that hold the electrons in our DFT code. If that leaves no O or no metal, the most changed one is added, which is that within 4 Å whose 1s level the defect moves most, up or down. In, Ga and Zn count as bonded to O within 2.65, 2.35 and 2.5 Å, and to H within 2.45, 2.2 and 2.25, and H to O within 1.3.", "film's_making": "The film is modelled by 8 cubic, periodic and stoichiometric cells of 174 atoms, with no surface and no hydrogen of their own. A learned potential cooled each from a melt, at 10 K/ps from 1,900 to 700 K, at no pressure. r²SCAN relaxed the cells to zero pressure, though a cube keeps a shear stress of about 1 GPa, and aged them: it put a vacancy (neutral, and +2) or a proton at each O, or a hydride beside each metal atom, relaxed, undid that and relaxed again, and kept any form that was over 0.04 eV lower with no O–O or metal–metal bond. A wider search can still find lower ones. A sputtered or ALD film isn't made so, and its structure may differ.", "known_errors": "An initial-state shift can have the wrong sign beside a defect: in our first 450 or so defects, r²SCAN's hole added 0.4 to 1.0 eV at a hydroxyl, and took 0.3 to 1.0 eV from a metal with trapped electrons, 0.2 ± 0.1 from a hydride's metal and 0.1 ± 0.2 from an O beside a vacancy. Beside a charged defect that was alone, with no free carriers, the shifts would be roughly 0.2 eV higher for each positive charge and lower for each negative one, which can be 100% of them, and that isn't added. The few drawn atoms leave the zero of the shifts with a hole unsure by about 0.04 eV, or 8% of a shift of 0.5 eV. In five defects' cells, a cutoff of 600 eV or four k-points moved r²SCAN's shifts by at most 0.01 eV, or 2% of their mean size. Between gases, such shifts were within about 5% of those of PySCF with all electrons, though each metal had only two or three gases. No larger cell was tried, and no second code has repeated a film.", "lab_check": "Against hydroxyls' measured O 1s shifts in eight crystalline hydroxides and oxyhydroxides, r²SCAN's were 14% (0.16 eV) off on average, mostly too small, which passes our bar of 25%. LAK's and HSE06's were 12% off. In amorphous InGaZnO₄, ZnGa₂O₄ and ZnAl₂O₄, seven separations of O 1s from a metal's line, less the same in that metal's own oxide, were 92% (0.23 eV) off in r²SCAN, which misses that bar, though the sources themselves scatter by 0.1 to 0.3 eV. The shifts of metal–metal bonds in GaSe and InSe had the right sign and were 33% too small, but are too few for a test. No shift at a vacancy or a hydride was checked.", "series": "XPS shifts: single H atoms in oxygen vacancies in amorphous In–Ga–Zn oxide (In:Ga:Zn = 1:4:1)", "cell": {"name": "cell 7, site 89", "atoms_with_no_defect": "In12 Ga48 Zn12 O102", "side_Å": 12.89, "film's_density_g/cm³": 5.53}, "charge": "+1", "hydrogen_is": "H on metal", "metals_about_the_vacant_site_in_the_perfect_film": "Ga2", "atoms_within_4_Å_of_the_defect_or_described_below,_by_their_numbers_in_this_cell,_xyz_in_Å": "the vacant site: 0.13 -0.17 -0.08; H 173: 0.00 0.00 0.00; Ga 30: -0.87 1.04 0.86; Ga 25: 0.25 -2.23 1.23; O 131: 1.88 -1.22 1.60; O 96: -2.66 0.24 0.22; O 105: 0.69 1.73 1.94; Zn 61: 0.73 -2.07 -1.96; O 149: -1.56 -2.36 0.57; Ga 57: 1.50 1.17 -2.29; O 135: 0.75 -0.39 -2.95; O 110: -1.41 2.67 0.07; Zn 70: -2.50 -1.15 -1.25; O 86: 0.70 -3.20 -0.38; Ga 54: 3.20 -0.42 0.49; O 117: 3.06 -0.28 -1.30; O 103: -1.67 0.82 2.60; O 146: -2.25 0.42 -2.50; O 91: -1.31 -2.49 -2.15; O 142: 2.15 2.43 -1.15; In 2: 1.98 2.92 0.79; O 75: -0.58 -2.07 2.93; O 112: -0.02 2.18 -3.05; O 80: 3.30 1.22 1.43; In 7: -3.10 1.91 -1.03; Ga 31: -1.20 -3.73 -0.73; Ga 51: -1.01 -0.50 3.73; Ga 33: -0.95 0.73 -3.75; In 3: 2.22 0.70 3.17", "atoms": [{"line": "O 1s of atom 131", "is": "the most changed O within 4 Å", "neighbours_(and_how_many_O_each_metal_has)": "Ga at 1.91 Å (4 O), Ga at 1.94 Å (5 O), Ga at 2.04 Å (5 O), In at 2.51 Å (6 O)", "from_the_defect_Å": 2.64, "in_the_perfect_film": "Ga at 1.88 Å (4 O), Ga at 1.96 Å (5 O), Ga at 2.01 Å (5 O), In at 2.45 Å (6 O)", "moved_from_there_Å": 0.1, "initial-state_shift_in_r²SCAN_eV": 0.91, "of_which_the_change_from_the_perfect_film_eV": 0.35, "shift_with_the_hole_eV": {"r²SCAN": 0.78, "LAK": 0.82, "HSE06": 0.8}}, {"line": "Ga 2p of atom 30", "is": "the nearest metal to an H on metal", "neighbours": "O at 1.89, 1.93, 2.02 and 2.06 Å; H at 1.60 Å; nearest metal In at 3.05 Å", "from_the_defect_Å": 1.6, "in_the_perfect_film": "O at 1.85, 1.88, 1.95, 2.03 and 2.06 Å; nearest metal Ga at 3.00 Å", "moved_from_there_Å": 0.03, "initial-state_shift_in_r²SCAN_eV": 0.16, "of_which_the_change_from_the_perfect_film_eV": 0.29, "shift_with_the_hole_eV": {"r²SCAN": -0.01, "LAK": 0.01, "HSE06": -0.04}}], "other_atoms_within_4_Å": {"columns": "the atom (and its neighbours), its distance from the defect in Å, its initial-state shift in r²SCAN, and the change in that from the perfect film, in eV", "rows": ["Ga 25 (5 O) 2.44 0.44 0.48", "O 96 (InGa2Zn) 2.68 0.13 0.10", "O 105 (In3Ga) 2.69 0.00 0.06", "Zn 61 (4 O) 2.73 0.47 0.20", "O 149 (Ga3Zn) 2.84 -0.31 0.32", "Ga 57 (5 O) 2.92 0.04 0.00", "O 135 (Ga3Zn) 2.94 0.43 0.10", "O 110 (InGa2) 3.01 -0.13 0.03", "Zn 70 (5 O) 3.02 -0.25 0.29", "O 86 (Ga3Zn) 3.09 0.43 0.12", "Ga 54 (4 O) 3.13 0.77 0.07", "O 117 (Ga3) 3.17 0.26 -0.08", "O 103 (InGa3, was InGa2) 3.20 0.20 0.14", "O 146 (In2GaZn) 3.39 -0.29 0.09", "O 91 (InGaZn2) 3.43 -0.31 0.17", "O 142 (InGaZn) 3.44 -0.33 0.10", "In 2 (5 O) 3.61 -0.37 0.08", "O 75 (Ga3) 3.63 0.04 0.03", "O 112 (Ga3) 3.75 0.19 0.18", "O 80 (In2GaZn) 3.78 0.60 0.08", "In 7 (6 O) 3.79 -0.30 0.01", "Ga 31 (5 O) 3.85 0.08 0.11", "Ga 51 (4 O) 3.89 0.01 0.04", "Ga 33 (5 O) 3.92 -0.09 0.04", "In 3 (6 O) 3.94 0.37 0.07"]}, "initial-state_shifts_in_r²SCAN_of_the_cell's_101_O": {"mean_change_from_the_perfect_film_of_the_15_within_4_Å_eV": 0.12, "greatest_eV": {"here": 1.29, "at_the_same_sites_in_the_perfect_film": 1.22}, "number_over_+0.8_eV": {"here": 3, "at_the_same_sites_in_the_perfect_film": 3}}, "rough_addition_to_the_shifts_beside_the_defect_if_it_were_alone,_with_no_background_or_free_carriers,_as_a_point_charge_in_the_film's_calculated_static_permittivity_eV": 0.22, "mean_seconds_for_one_hole_on_16_vCPUs,_with_the_last_two_starting_from_r²SCAN's_orbitals": {"the start in PBEsol": 248, "r²SCAN": 366, "LAK": 365, "HSE06": 2254}, "run_times": ["r²SCAN ground state, with core levels and field gradients, in VASP, 2 runs (174 atoms): 591 to 881 s each on 16 vCPUs (AMD EPYC, Intel Xeon).", "single points with a core hole in r²SCAN, then LAK, then HSE06, in VASP, 2 runs (174 atoms): 2,721 to 3,747 s each on 16 vCPUs (Intel Xeon).", "LAK ground state, with core levels and field gradients, in VASP (174 atoms): 911 s on 16 vCPUs (AMD EPYC).", "HSE06 ground state, with core levels and field gradients, in VASP (174 atoms): 3,369 s on 16 vCPUs (Intel Xeon)."]}